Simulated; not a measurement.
{"property": "adsorption energy", "adsorbate": "HfCp(NMe2)3", "adsorbate_name": "(cyclopentadienyl)tris(dimethylamido)hafnium", "adsorbate_formula": "C11H23HfN3", "surface": "bare Cu(111)", "series": ["Adsorption of compounds of Hf on bare Cu(111), changing the ligands", "Adsorption of the compounds MCp(NMe2)3 on bare Cu(111), changing the central atom M", "Adsorption of HfCp(NMe2)3 on the close-packed faces of bare metals, changing the metal", "Adsorption of HfCp(NMe2)3 on the metals, nitrides and oxides that meet in selective deposition, changing the surface"], "definition": "The energy of the slab with one adsorbate, less those of the relaxed clean slab and the free adsorbate, so that a negative one means binding. It has no zero-point, thermal or spin–orbit term.", "method": "Plane-wave PAW DFT, with a dipole correction and Gaussian smearing of 0.2 eV, extrapolated to none. r²SCAN+rVV10 relaxed the slabs at a cutoff of 570 eV with a shifted 2×2 mesh, and their energies are single points with a shifted 3×3 mesh. rev-vdW-DF2 and vdW-DF2 each relaxed the lowest structure and its references again, with no search of its own (so a looser form may be lower in it) and with the slab scaled to its own lattice, at 510 eV (570 for vdW-DF2). The free adsorbate is in a box, at Γ with 0.01 eV of smearing, relaxed from a conformer that the learned potential OrbMol chose. The DFT code's cutoffs are the middle of a smooth edge, and its single points have its search for lower electronic states. The slab's runs have no spin.", "slab": "The slab was cut from the bulk crystal, with 4 atomic layers. The lowest 2 are held at the bulk's places. Its pattern was then repeated in a wider cell. Its cell has 108 Cu, and one adsorbate on one side, which is 0.67 per nm².", "search": "The learned potential PET-MAD with D3 and another learned potential proposed poses from 240 starts and 48 further moves. DFT took a few steps in 14 trials, and went on to relax 3. The search was for the whole molecule, and didn't look for its reactions, whose products may lie much lower. A further search with PET-MAD, from 80 more starts, let the molecule's ligands slip on its metal, and DFT's trials include its best whole poses. Starts were put in contact, so a barrier may lie between the gas and a structure here.", "known_errors": "Against 16 measured energies of NH₃ and small organic molecules on Cu, Ag, Au and Pt, r²SCAN+rVV10 failed our check. It missed them by 0.22 eV on average (31% of their mean), always binding too strongly, and changes between like cases by 0.22 eV (42%). The other methods' errors in the energies were 11% in rev-vdW-DF2, 34% in vdW-DF2 and 55% in RPBE (4 cases). None of those adsorbates had Hf. Against the RPA on its own structures, on Cu, Ru, Mo and TiN, r²SCAN+rVV10 bound molecules more strongly by 0.42 eV on average (44%, in 38 cases), and atoms and radicals by 0.45 eV (12%, in 17). rev-vdW-DF2 did so by 21% and 13%. In 70 random cases, two searches that were at least as thorough as this one differed by over 0.05 eV in five (by up to 1.2 eV, or about 50%), and in a sixth only one of them found a minimum with the molecule whole. So a lower structure is missed in a few per cent or more. In 25 cases, 1.3 to 2 times the area moved the energy by 0.02 eV on average (1%), and 0.19 at most. On ten metallic faces two more held layers moved CO's and O's energies by 0.06 eV on average (2%), and by 0.13 at most.", "adsorption_energy_eV": {"r²SCAN+rVV10": -1.52, "rev-vdW-DF2": -0.99, "vdW-DF2": -0.66}, "agreement": "The 3 functionals agree on the sign. They span 0.86 eV, or 57% of r²SCAN+rVV10's value.", "log10_of_the_desorption_rate_per_s": {"about": "Only an estimate, which takes the binding energy for the barrier. Its prefactor of 1e16 per second is assumed, and could be off by two or three powers of ten. Each 0.1 eV of error in the energy is about another, and r²SCAN+rVV10 mostly binds too strongly, so the true rate is probably higher, and may lie outside the range. A reaction may come first.", "150 °C": {"r²SCAN+rVV10": -2, "range_over_the_functionals": [-2, 8]}, "300 °C": {"r²SCAN+rVV10": 3, "range_over_the_functionals": [3, 10]}}, "in_r²SCAN+rVV10": {"geometry": {"about": "A bond here is a distance within 0.4 Å of the sum of two covalent radii, or 0.3 Å with H.", "binding": "3 of its N are each bonded to 1 Cu of the surface.", "bonds_to_the_surface": {"adsorbate N (which had bonds to 2 C and 1 Hf) to surface Cu": {"ang": [2.2, 2.22, 2.25], "bond_index_ICOBI": [0.15, 0.14, 0.13]}}, "height_of_its_lowest_N_over_the_outermost_Cu_ang": 2.45, "its_most_changed_bonds_free_and_adsorbed_ang": {"Hf–N": [[2.047, 2.129], [2.042, 2.123], [2.036, 2.116]], "Hf–C": [[2.512, 2.565], [2.537, 2.584], [2.535, 2.558], [2.559, 2.551]], "C–N": [[1.445, 1.465], [1.445, 1.465], [1.447, 1.465], [1.447, 1.464]]}, "largest_move_in_the_slab_but_for_H_ang": {"Cu": 0.35}, "shortest_distance_to_its_periodic_images_ang": 6.28}, "parts_of_the_energy_eV": {"straining_the_slab": 0.62, "straining_the_adsorbate": 1.16, "between_its_periodic_images_without_the_slab": -0.01, "joining_the_two_in_those_shapes": -3.29}, "rVV10's_term_within_the_whole_eV": -1.21, "bader_charges_e": {"net_on_the_adsorbate's_atoms": 0.09, "at_its_closest_bonds_before_and_after": {"adsorbate N (which had bonds to 2 C and 1 Hf)": [-1.26, -1.22], "surface Cu": [-0.03, 0.08]}}, "dipole_of_the_free_adsorbate_debye": 0.21, "work_function_clean_and_covered_eV": [4.94, 3.38], "d_band_centre_of_the_clean_site_from_the_fermi_level_eV": {"Cu": -2.6}, "other_relaxed_structures": [{"binding": "Its H is near enough to the surface's Cu for a long or partial bond.", "closest_bonds": ["adsorbate H (which had bonds to 1 C) to surface Cu, 2.14 Å"], "energy_from_the_same_zero_eV": -1.27}], "structure": {"about": "In Å, from the slab's nearest atom, with z along the outward normal.", "cell_ang": [[13.081, 0.0, 0.0], [-6.541, 11.329, 0.0], [0.0, 0.0, 30.0]], "adsorbate": ["Hf -0.75 -1.30 2.70", "C -1.53 -0.42 4.98", "C -1.71 -1.83 5.00", "C -0.44 -2.43 4.97", "C 0.54 -1.40 4.92", "C -0.14 -0.17 4.95", "H -2.31 0.33 5.01", "H -2.65 -2.35 5.07", "H -0.24 -3.48 5.01", "H 1.61 -1.53 4.89", "H 0.32 0.80 4.95", "C -0.40 -4.39 2.41", "N 0.24 -3.10 2.15", "C 1.65 -3.24 2.52", "H 0.07 -5.18 1.81", "H -0.30 -4.69 3.46", "H -1.46 -4.39 2.15", "H 2.21 -2.32 2.35", "H 1.75 -3.54 3.57", "H 2.13 -4.02 1.91", "C -0.34 1.77 2.43", "N 0.28 0.48 2.13", "C 1.70 0.58 2.46", "H -1.40 1.79 2.16", "H -0.24 2.04 3.49", "H 0.15 2.58 1.85", "H 1.85 0.82 3.52", "H 2.24 -0.34 2.22", "H 2.18 1.38 1.87", "C -3.60 -0.13 2.53", "N -2.80 -1.31 2.19", "C -3.63 -2.48 2.48", "H -3.94 -0.18 3.57", "H -3.07 0.80 2.36", "H -4.51 -0.09 1.90", "H -3.10 -3.41 2.28", "H -4.53 -2.48 1.84", "H -3.98 -2.47 3.52"], "nearest_atoms_of_the_slab": ["Cu 0.00 0.00 0.00", "Cu 0.00 -2.59 0.00", "Cu -0.02 -5.11 -0.41", "Cu -4.42 -2.56 -0.40", "Cu -2.24 -1.29 0.01", "Cu -0.02 2.52 -0.41", "Cu 2.19 1.25 -0.40", "Cu -4.42 -0.02 -0.39", "Cu 2.19 -3.83 -0.40", "Cu -2.21 -3.82 -0.39", "Cu -2.21 1.24 -0.39", "Cu 2.18 -1.30 -0.38", "Cu 2.16 3.76 -0.35", "Cu 2.16 -6.34 -0.35", "Cu -6.58 -1.29 -0.35", "Cu -0.02 -7.60 -0.35", "Cu -2.21 -6.33 -0.36", "Cu -6.57 -3.81 -0.35", "Cu -0.02 5.01 -0.35", "Cu -2.21 3.75 -0.36", "Cu 4.35 2.49 -0.35", "Cu -6.57 1.23 -0.35", "Cu 4.34 -5.08 -0.35", "Cu 4.34 -0.04 -0.36", "Cu -4.39 -5.08 -0.36", "Cu -4.39 2.49 -0.36", "Cu 4.34 -2.55 -0.35"]}}, "as_the_other_functionals_relaxed_it": {"rev-vdW-DF2": {"lattice_longer_by_percent": 1.3, "bond_from_its_N_to_Cu_ang": 2.24}, "vdW-DF2": {"lattice_longer_by_percent": 5.4, "binding": "No atom of it is within bonding distance of the surface, and it has no ordinary hydrogen bond.", "distance_from_its_H_to_Cu_ang": 2.64}}, "orbital_levels_from_the_vacuum_eV": {"about": "An empty level within 1.2 eV of the vacuum is left out.", "r²SCAN+rVV10": {"free_adsorbate": {"highest_filled": -4.55}}}, "runs_below": "They are those on the slab with its adsorbate, and any that ran out of memory. The references' had like inputs, and are left out with their warnings. The first steps were stopped after six on purpose, which the DFT code can call a failure.", "run_times": ["run in the DFT code that needed more memory, 11 runs: 83 to 2,095 s each on 8 vCPUs (AMD EPYC, Intel Xeon).", "relaxations with a learned potential, and not DFT (146 atoms): 47 s on one shared H100.", "search for poses with the learned potential PET-MAD-S 1.6.0 and D3, 2 runs (146 atoms): 1,671 to 2,086 s each on 16 vCPUs (AMD EPYC, Intel Xeon).", "r²SCAN+rVV10 first steps from several poses in the DFT code, 4 runs (146 atoms): 639 to 1,821 s each on 16 vCPUs (AMD EPYC, Intel Xeon).", "r²SCAN+rVV10 relaxation, 4 runs (146 atoms): 850 to 1,632 s each on 16 vCPUs (AMD EPYC, Intel Xeon).", "r²SCAN+rVV10 single point, 3 runs (146 atoms): 607 to 1,157 s each on 16 vCPUs (AMD EPYC).", "rev-vdW-DF2 relaxation (146 atoms): 840 s on 16 vCPUs (AMD EPYC).", "rev-vdW-DF2 single point (146 atoms): 92 s on 32 vCPUs (AMD EPYC).", "vdW-DF2 relaxation (146 atoms): 914 s on 16 vCPUs (AMD EPYC).", "vdW-DF2 single point (146 atoms): 112 s on 32 vCPUs (AMD EPYC)."]}